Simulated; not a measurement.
{"property": "core-level binding energies and their shifts (XPS)", "surface": "hydroxylated anatase TiO₂(001), with 4.7 terminal OH per nm²", "species": "What this step leaves on the surface.", "step": "First ligand exchange, on hydroxylated anatase TiO₂(001), with 4.7 terminal OH per nm²: Zr(NMe₂)₄ binds at O–H and loses NMe₂ as HNMe₂", "equation": "O–H* + Zr(NMe₂)₄ → O–Zr(NMe₂)₃* + HNMe₂", "notation": "A star marks what is bound to the surface. NMe₂ is dimethylamido.", "molecules": ["Zr(NMe₂)₄, tetrakis(dimethylamido)zirconium (TDMAZ)", "HNMe₂, dimethylamine"], "structure_from": "r²SCAN+rVV10 in our DFT code relaxed it, after a search with a learned potential. In that functional the step's energy is -2.17 eV, where a negative one is downhill. That doesn't show that the step occurs, and the product may have lower forms.", "series": ["Core levels after a step on several surfaces: Zr(NMe₂)₄ binds at X–H and loses NMe₂ as HNMe₂, changing the surface", "Core levels after a step on hydroxylated anatase TiO₂(001), with 4.7 terminal OH per nm²: M(NMe₂)₄ binds at O–H and loses NMe₂ as HNMe₂, changing the central atom M", "Core levels after a step on hydroxylated anatase TiO₂(001), with 4.7 terminal OH per nm²: ZrL₄ binds at O–H and loses L as HL, changing the ligand L", "Core levels after a step on hydroxylated anatase TiO₂(001), with 4.7 terminal OH per nm²: a precursor of Zr binds at O–H and loses NMe₂ as HNMe₂, changing the rest of the precursor"], "slab": "The slab was cut from the bulk crystal, with 4 trilayers, of which the lowest 2 are held. Split water has opened every third row of its Ti–O–Ti bridges, at places that were sought with the learned potential PET-MAD and ranked in r²SCAN+rVV10. Its back has the same ending, which is held too. Here its cell has 78 O, 36 Ti, 29 H, Zr, 6 C and 3 N in all, on 1.28 nm², which makes 0.78 of the added species per nm². The spacing of the opened rows is this cell's, and the slab leaves out the real clean face's reconstruction. One OH in six gives no hydrogen bond.", "definition": "A binding energy is the energy that takes one electron out of that atom's core shell, with the other electrons relaxed and the nuclei held, as in the main line of an X-ray photoelectron spectrum (XPS). It counts from the clean face's vacuum level, with the substrate's own lines held where they are on the clean face, as spectra are aligned in practice. A measured spectrum counts from the sample's Fermi level, and so lies several eV lower, so it's the distances between the lines here, the substrate's included, that compare with one. A shift is this line less the other, so that a positive one is a higher binding energy. Its initial-state part is the change in the depth of the shell's Kohn–Sham level without a hole, and its final-state part is the rest, which is negative where the hole is better screened. Satellites, multiplets and vibrations are left out.", "method": "Plane-wave PAW DFT in VASP 6.6.1, in r²SCAN, HSE06 and PBEsol, all on that one structure, with a cutoff of 450 eV, real-space projectors, Gaussian smearing of 0.05 eV, a shifted 2×2 mesh, and the Coulomb kernel cut off across the vacuum. The PAW files are O, Ti_sv, H, Zr_sv, C and N_GW. Each energy is the difference of two self-consistent total energies, with and without the hole (ΔSCF). The hole is spherical and has no spin, and the rest of the core is frozen. The runs have no spin. The electron leaves the slab. Our own classical correction turns the thin slab, with a hole in every cell, into a thick solid with one hole. It treats the hole as a charge in a layered dielectric (after Komsa and Pasquarello, Phys. Rev. Lett. 110, 095505, 2013), whose permittivity is the slab's own answer to a field in r²SCAN. With a hole the bands' fillings are held, with few or no empty bands, so VASP's warnings of too few bands and of their order are expected. The energy is minimised until a step gains under 3 meV, or for at most 16 steps (twice, if those still gain over 30), in PBEsol from the ground state's orbitals, and then in each other functional from the last one's. That aims at the state which grows out of the ground state, though where the hole pulls an empty level down, electrons can drift into it. HSE06 took one point of that mesh, plus r²SCAN's change from there to the whole mesh. Charges are Bader's, from critic2, and count the hole's own. They're only a rough guide to a shift, since a hole makes its atom's basin swell, and the border between two atoms of one element moves easily. So a species' gain of Bader electrons overstates what the hole draws from the slab, most of all where its atom is bonded to the surface. A bond here is a distance within about 0.4 Å of the sum of two covalent radii.", "scale": "The calculation gives only differences, so each functional is made to match one measured line of each element, which no shift depends on: Zr 3d5/2 at 178.8 eV from the Fermi level in zirconium (as given by the X-Ray Data Booklet), with HSE06 made to match r²SCAN on ZrCl4 gas instead; N 1s at 405.52 eV in NH3 gas (as given by Jana and Herbert, 2023); C 1s at 290.84 eV in CH4 gas (as given by Wang and Chong, 2025); Ti 2p3/2 at 453.8 eV from the Fermi level in titanium (as given by the X-Ray Data Booklet), with HSE06 made to match r²SCAN on TiCl4 gas instead; O 1s at 539.9 eV in H2O gas (as given by Ozaki et al., 2016). ", "known_errors": "Our lab check was on OH, water and small molecules on oxides, half of them on TiO₂. r²SCAN missed 14 measured shifts between two lines of one element in one sample by 0.30 eV on average, or 11% of their mean size (HSE06 by 0.31 eV and PBEsol by 0.29 eV), and by 1.1 at most, and had the right sign in 14 of the 14 of 0.2 eV or more. It missed 4 distances between lines of unlike elements by 0.34 eV on average, or 0.16% (HSE06 by 0.26 eV and PBEsol by 0.53 eV), and by 0.5 at most. That met our own marks. It had no case like this one, with such a species on this sort of substrate, so these values' errors may be larger. A transition metal's own line in a compound is less sure: r²SCAN missed 6 measured shifts of Ti, Cr, Fe and Co between gases by 0.45 eV on average, or 18% (HSE06 by 0.30 eV). The scale of Zr and Ti is set in a metallic crystal, and carries over to other materials less well. On such scales r²SCAN's binding energies of gases were off from measurements by -0.1 to +0.1 eV for Sn, -1.2 to -0.3 eV for Ti, -1.1 to -0.3 eV for Cr, +0.3 to +0.4 eV for Fe and +0.2 to +0.9 eV for Co (at most 0.3%), and no other element was tested. A distance between such a line and another element's has that error too, and shifts between like compounds should be surer. On the molecules by which we chose the PAW files, r²SCAN's shifts differed on average from those of all-electron PySCF, whose whole core relaxes, by 0.05 eV for Zr (2%; 4 molecules; 0.05 eV in the final-state part alone), 0.04 eV for N (1%; 8 molecules; 0.02 eV in the final-state part alone), 0.05 eV for C (1%; 10 molecules; 0.03 eV in the final-state part alone), 0.09 eV for Ti (3%; 3 molecules; 0.10 eV in the final-state part alone) and 0.03 eV for O (2%; 8 molecules; 0.05 eV in the final-state part alone). In tests on a few insulators and semiconductors, a line moved by 0.03 eV on average and 0.16 at most with the holes twice as far apart, at the same coverage (21 holes, in PBEsol); by 0.03 eV on average and 0.10 at most with a thicker slab (9 holes, in PBEsol); by 0.01 eV on average and 0.08 at most with a finer k-mesh (15 holes, in PBEsol); by 0.03 eV on average and 0.13 at most with a cutoff of 600 eV and exact projectors (9 holes, in r²SCAN). Between our thin slabs of one compound, the distance of the substrate's own lines from each other varies by up to about 0.4 eV (0.7 in SrTiO₃). No shift of a surface species from a free molecule was checked against measurements, and such a one also has the error of the face's vacuum level. The lines are for this coverage, and include the field of the species in the other cells. In three PBEsol tests outside metals, a quarter of the coverage moved a line by 0.14 to 0.37 eV, or 14 to 27% of the species' change to the vacuum level. A line also depends on its structure: bonds 0.02 Å shorter moved one molecule's Hf 4f by 0.22 eV.", "doubts_on_the_structure": ["Each line's atom is described by its bonds in the structure that was used."], "not_calculated": "The lines of 1 further sort of atom in or beside the species.", "substrate": {"about": "Its own lines are of a hole on one atom near the clean slab's middle, which is only 5 Å under its outermost atoms, moved by their initial-state shifts to the mean of that element's atoms there.", "binding_energy_eV": {"Ti 2p3/2": {"r²SCAN": 463.5, "HSE06": 463.84, "PBEsol": 463.03}, "O 1s": {"r²SCAN": 535.65, "HSE06": 535.76, "PBEsol": 535.69}}, "standard_deviation_of_those_atoms'_levels_in_r²SCAN_eV": {"Ti": 0.06, "O": 0.12}, "electronic_permittivity_in_the_slab's_middle_in_r²SCAN": 5.7, "change_of_the_vacuum_level_from_the_clean_face's_in_r²SCAN_eV": -1.1}, "lines": [{"line": "Zr 3d5/2", "atom": "Zr1", "which_is": "Zr in C6H18N3Zr, bonded to 3 N, and to 3 O of the surface", "atoms_like_it_with_itself": 1, "bond_lengths_ang": {"N": [2.07, 2.32, 2.36], "surface O": [1.98, 2.22, 2.29]}, "height_over_the_clean_face's_outermost_heavy_atom_ang": 0.4, "binding_energy_eV": {"r²SCAN": 186.63, "HSE06": 186.69, "PBEsol": 186.27}, "shifts": [{"from": "free Zr(NMe2)4's Zr bonded to 4 N", "eV": {"r²SCAN": 1.42, "HSE06": 1.47, "PBEsol": 1.34}, "initial-state_part_in_r²SCAN_eV": 2.48, "final-state_part_in_r²SCAN_eV": -1.06}], "in_r²SCAN": {"bader_charge_without_and_with_the_hole_e": [2.49, 2.45], "species'_gain_of_bader_electrons_with_the_hole": 0.5, "correction_for_the_hole's_images_already_included_eV": 2.72}}, {"line": "N 1s", "atom": "N2", "which_is": "N in C6H18N3Zr, bonded to 2 C and Zr, and to Ti of the surface", "atoms_like_it_with_itself": 2, "bond_lengths_ang": {"C": [1.46, 1.48], "Zr": [2.36], "surface Ti": [2.11]}, "height_over_the_clean_face's_outermost_heavy_atom_ang": 0.6, "binding_energy_eV": {"r²SCAN": 403.44, "HSE06": 403.59, "PBEsol": 403.55}, "shifts": [{"from": "free Zr(NMe2)4's N bonded to 2 C and Zr", "eV": {"r²SCAN": 0.6, "HSE06": 0.72, "PBEsol": 0.54}, "initial-state_part_in_r²SCAN_eV": 1.98, "final-state_part_in_r²SCAN_eV": -1.38}], "in_r²SCAN": {"bader_charge_without_and_with_the_hole_e": [-1.27, -1.21], "species'_gain_of_bader_electrons_with_the_hole": 0.31, "correction_for_the_hole's_images_already_included_eV": 2.67}}, {"line": "C 1s", "atom": "C3", "which_is": "C in C6H18N3Zr, bonded to 3 H and N", "atoms_like_it_with_itself": 6, "bond_lengths_ang": {"H": [1.09, 1.09, 1.1], "N": [1.46]}, "height_over_the_clean_face's_outermost_heavy_atom_ang": 1.1, "binding_energy_eV": {"r²SCAN": 290.76, "HSE06": 290.83, "PBEsol": 290.66}, "shifts": [{"from": "free Zr(NMe2)4's C bonded to 3 H and N (the mean of 8 such atoms, at 290.89 eV in r²SCAN, which lie from 290.81 to 290.98)", "eV": {"r²SCAN": -0.13, "HSE06": -0.09, "PBEsol": -0.21}, "initial-state_part_in_r²SCAN_eV": 1.16, "final-state_part_in_r²SCAN_eV": -1.29}], "in_r²SCAN": {"bader_charge_without_and_with_the_hole_e": [0.28, -0.78], "species'_gain_of_bader_electrons_with_the_hole": 0.2, "range_of_the_like_atoms'_initial-state_shifts_from_this_one_eV": [-0.11, 0.24], "correction_for_the_hole's_images_already_included_eV": 2.72}}, {"line": "N 1s", "atom": "N4", "which_is": "N in C6H18N3Zr, bonded to 2 C and Zr", "atoms_like_it_with_itself": 1, "bond_lengths_ang": {"C": [1.45, 1.45], "Zr": [2.07]}, "height_over_the_clean_face's_outermost_heavy_atom_ang": 2.5, "binding_energy_eV": {"r²SCAN": 403.01, "HSE06": 403.06, "PBEsol": 403.17}, "shifts": [{"from": "free Zr(NMe2)4's N bonded to 2 C and Zr", "eV": {"r²SCAN": 0.17, "HSE06": 0.19, "PBEsol": 0.16}, "initial-state_part_in_r²SCAN_eV": 1.28, "final-state_part_in_r²SCAN_eV": -1.11}], "in_r²SCAN": {"bader_charge_without_and_with_the_hole_e": [-1.27, -1.21], "species'_gain_of_bader_electrons_with_the_hole": 0.29, "correction_for_the_hole's_images_already_included_eV": 2.92}}, {"line": "Ti 2p3/2", "atom": "Ti5", "which_is": "surface Ti bonded to 5 O, and to N of the species", "atoms_like_it_with_itself": 2, "bond_lengths_ang": {"O": [1.85, 1.9, 1.95, 2.0, 2.1], "species N": [2.09]}, "height_over_the_clean_face's_outermost_heavy_atom_ang": -1.5, "doubt": "Its energy was slow to settle, probably as electrons drifted into a level that the hole pulls down. So every functional's value may include some or all of that transfer, and a measured line may be split, or lie higher. ", "binding_energy_eV": {"r²SCAN": 463.12, "HSE06": 463.41, "PBEsol": 462.71}, "shifts": [{"from": "the substrate's own line", "eV": {"r²SCAN": -0.38, "HSE06": -0.43, "PBEsol": -0.33}, "initial-state_part_in_r²SCAN_eV": -0.29, "final-state_part_in_r²SCAN_eV": -0.09}], "in_r²SCAN": {"bader_charge_without_and_with_the_hole_e": [2.3, 2.07], "range_of_the_like_atoms'_initial-state_shifts_from_this_one_eV": [0.0, 0.24], "correction_for_the_hole's_images_already_included_eV": 2.54}}, {"line": "O 1s", "atom": "O6", "which_is": "surface O bonded to 2 Ti, and to Zr of the species", "atoms_like_it_with_itself": 2, "bond_lengths_ang": {"Ti": [1.83, 2.0], "species Zr": [2.29]}, "height_over_the_clean_face's_outermost_heavy_atom_ang": -1.3, "binding_energy_eV": {"r²SCAN": 535.46, "HSE06": 535.53, "PBEsol": 535.53}, "shifts": [{"from": "the substrate's own line", "eV": {"r²SCAN": -0.2, "HSE06": -0.22, "PBEsol": -0.16}, "initial-state_part_in_r²SCAN_eV": -0.3, "final-state_part_in_r²SCAN_eV": 0.1}], "in_r²SCAN": {"bader_charge_without_and_with_the_hole_e": [-1.17, -0.76], "range_of_the_like_atoms'_initial-state_shifts_from_this_one_eV": [0.0, 0.21], "correction_for_the_hole's_images_already_included_eV": 2.53}}, {"line": "O 1s", "atom": "O7", "which_is": "surface O bonded to Ti, and to Zr of the species", "atoms_like_it_with_itself": 1, "bond_lengths_ang": {"Ti": [1.85], "species Zr": [1.98]}, "height_over_the_clean_face's_outermost_heavy_atom_ang": 0.3, "binding_energy_eV": {"r²SCAN": 535.24, "HSE06": 535.29, "PBEsol": 535.35}, "shifts": [{"from": "the substrate's own line", "eV": {"r²SCAN": -0.41, "HSE06": -0.47, "PBEsol": -0.34}, "initial-state_part_in_r²SCAN_eV": -0.62, "final-state_part_in_r²SCAN_eV": 0.21}], "in_r²SCAN": {"bader_charge_without_and_with_the_hole_e": [-1.14, -0.73], "correction_for_the_hole's_images_already_included_eV": 2.61}}, {"line": "O 1s", "atom": "O8", "which_is": "surface O bonded to H and 2 Ti", "atoms_like_it_with_itself": 2, "bond_lengths_ang": {"H": [0.97], "Ti": [1.91, 2.36]}, "hydrogen_bonds": ["donated to O, 1.84 Å from the H"], "height_over_the_clean_face's_outermost_heavy_atom_ang": -1.2, "binding_energy_eV": {"r²SCAN": 536.62, "HSE06": 536.7, "PBEsol": 536.55}, "shifts": [{"from": "the substrate's own line", "eV": {"r²SCAN": 0.97, "HSE06": 0.94, "PBEsol": 0.87}, "initial-state_part_in_r²SCAN_eV": 0.05, "final-state_part_in_r²SCAN_eV": 0.92}], "in_r²SCAN": {"bader_charge_without_and_with_the_hole_e": [-1.26, -0.82], "correction_for_the_hole's_images_already_included_eV": 2.53}}], "agreement_of_the_functionals": {"shifts_whose_sign_they_agree_on": 7, "shifts_whose_sign_they_disagree_on": 0, "other_shifts_within_0.1_eV_of_zero_in_one_or_more": 1, "their_mean_span": "0.11 eV, or 20% of the shifts' mean size"}, "clean_face's_top_atoms'_binding_energies_in_r²SCAN_eV": ["O bonded to H and Ti, 0.1 Å deep: 536.17", "O bonded to H and Ti, 0.1 Å deep: 536.97", "Ti bonded to 5 O, 1.7 Å deep: 463.21", "O bonded to 2 Ti, 0.9 Å deep: 535.73", "O bonded to 3 Ti, 1.9 Å deep: 535.79", "O bonded to 3 Ti, 3.5 Å deep: 535.63"], "structure": {"about": "In Å, with z along the outward normal. The atoms with lines are numbered, and the rest of the species and the slab's nearest atoms follow.", "cell_ang": [[11.325, 0.0, 0.0], [0.0, 11.325, 0.0], [0.0, 0.0, 26.0]], "atoms": ["Zr1 0.00 0.00 0.00", "N2 1.87 -1.42 0.22", "C3 -0.26 3.21 0.68", "N4 -0.04 0.09 2.07", "Ti5 -1.60 2.30 -1.92", "O6 -1.48 0.31 -1.71", "O7 -1.19 -1.58 -0.08", "O8 2.36 -3.38 -1.59", "C 1.52 -2.56 1.07", "C 3.04 -0.76 0.84", "H 0.71 -3.14 0.63", "H 2.38 -3.23 1.22", "H 1.20 -2.21 2.05", "H 3.35 0.11 0.27", "H 3.89 -1.45 0.89", "H 2.81 -0.46 1.86", "C 0.85 0.87 2.89", "C -1.01 -0.61 2.89", "H 1.58 1.42 2.29", "H 1.42 0.24 3.59", "H 0.31 1.61 3.51", "H -1.67 -1.21 2.28", "H -0.51 -1.28 3.61", "H -1.62 0.09 3.49", "N -0.98 2.10 0.07", "C -2.27 1.94 0.76", "H 0.67 3.40 0.13", "H -0.85 4.13 0.64", "H -0.03 2.99 1.72", "H -2.82 1.07 0.38", "H -2.11 1.79 1.84", "H -2.90 2.83 0.64", "H 2.32 -3.62 -0.65", "Ti -1.71 -1.51 -1.85", "O -1.75 4.11 -1.55", "O 0.22 2.37 -2.47", "Ti 2.10 -1.51 -1.88", "O -3.49 2.12 -2.39", "H -1.34 -3.57 -0.51", "O -1.65 2.20 -4.02", "O 1.70 0.52 -1.33", "H 4.63 -2.88 -0.77", "O 2.22 -7.48 -1.55", "Ti 2.16 -5.72 -1.87", "O 2.13 -5.34 -0.05", "O 5.53 -2.52 -0.67", "H 2.33 -6.08 0.53", "O -1.70 -3.75 -1.39", "O 0.26 -1.61 -2.33", "O 3.94 -1.22 -2.36", "O 4.04 -5.53 -2.36", "O -3.58 -1.57 -2.26", "O 2.11 -1.67 -3.94", "O -1.68 -1.76 -3.89", "Ti 2.12 2.12 -2.17", "O -5.36 0.43 -1.26"]}, "run_times": ["the ground state of a slab in VASP, in PBEsol and then r²SCAN, with its answer to a field (153 atoms): 1,986 s on 16 vCPUs (Intel Xeon).", "the ground state of a slab in VASP, in PBEsol and then r²SCAN and then HSE06 (153 atoms): 4,748 s on 16 vCPUs (Intel Xeon).", "a core hole of a slab in VASP, in PBEsol and then r²SCAN, 8 runs (153 atoms): 706 to 1,467 s each on 16 vCPUs (AMD EPYC, Intel Xeon).", "a core hole of a slab in VASP, in PBEsol and then r²SCAN and then HSE06, 8 runs (153 atoms): 2,208 to 4,230 s each on 16 vCPUs (AMD EPYC, Intel Xeon)."]}